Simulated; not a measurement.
{"formula": "ZrRuAl5", "space_group": "P4/mmm", "property": "orbital make-up of the electronic states", "method": {"name": "r²SCAN, with Löwdin's projections of the states", "program": "our DFT code", "known_error": "In our tests on 61 crystals, our DFT code and VASP agreed within 0.05 eV on a centre and 1 point on a share nine times in ten, but another choice of orbitals often changes a share by 10 to 60% of itself, and typically moves a centre by 0.1 eV, or by 0.3 for an early metal's d and 0.7 for a metal's p."}, "notes": ["Our DFT code projects the states on free atoms' orbitals, made orthogonal by Löwdin's method, and our own script averages over energy, so counts and shares are approximate.", "A shell's centre is the mean energy of the middle 80% of its filled states, over all its element's atoms, and its marks are the means around their 10% and 90% points. Its count includes its share of the bonds, so a formally empty shell has one too.", "Energies are from the Fermi level, and states are counted down to −12 eV, or −17 for Zr 4d and Al 3p. A shell may have gaps between its marks, so its centre is a mean and needn't be a level. Weight in a distant band can pull a mark far out, and the centre too.", "Densities of states are of both spins, and are converged to about 5%, except beside narrow peaks and in dips. Those at the Fermi level are averaged over about 0.1 eV, so beside a steep edge they take in its tail.", "The rest of the states lies in shells that aren't named, such as most elements' outer s, or in no orbital, as between the atoms. Most metals' empty p shells aren't projected on, so their neighbours' counts and shares take in part of that weight."], "structure": {"cell": {"a": 4.173, "c": 6.799}, "sites": [["Zr", "1a", 0, 0, 0], ["Ru", "1b", 0, 0, 0.5], ["Al", "1c", 0.5, 0.5, 0], ["Al", "4i", 0, 0.5, 0.3017]], "relaxed_in": "r²SCAN", "starting_structure": "a calculated one from the Alexandria database"}, "values": {"filled_shells": {"Zr 4d": {"electrons_per_atom": 3.4, "centre_eV": -2.53, "lower_mark_eV": -5.7, "upper_mark_eV": -0.6}, "Ru 4d": {"electrons_per_atom": 7.8, "centre_eV": -2.8, "lower_mark_eV": -4.8, "upper_mark_eV": -1.1}, "Al 3p": {"electrons_per_atom": 2.0, "centre_eV": -3.68, "lower_mark_eV": -7.4, "upper_mark_eV": -1.0}}, "states_at_the_fermi_level_per_eV_per_atom": 0.33, "mean_states_per_eV_per_atom_in_ranges_from_the_fermi_level": {"−1.5 to 0 eV": 0.38, "−0.3 to 0 eV": 0.34, "0 to 0.3 eV": 0.29, "0 to 1.5 eV": 0.38}, "shares_at_the_fermi_level_percent": {"Al 3p": 41, "Zr 4d": 27, "Ru 4d": 23, "the rest": 8}, "states_at_the_fermi_level_per_eV_per_atom_of_its_element": {"Zr 4d": 0.63, "Ru 4d": 0.55, "Al 3p": 0.19}}, "ground_state": {"method": "r²SCAN", "program": "our DFT code", "energy_above_hull_meV_per_atom": 41, "magnetic_order": "none"}, "notes_on_the_results": {"notes": ["Within 1.5 eV of the Fermi level the density of states, per eV and atom and averaged over about 0.1 eV, is highest (0.60) at the lower end of that range. Within 1.5 eV of the Fermi level it is lowest (0.27) at +0.20 eV."]}, "run_times": {"this_property": ["Our DFT code, r²SCAN single point with density of states (7 atoms, 486 k-points, 2,560-point k-mesh for the density of states): 22 s on 4 vCPUs (AMD EPYC)."]}}